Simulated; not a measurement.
{"title": "On bare rutile SnO₂(110), ZrCl₄ converts the oxide: one Sn atom leaves with Cl ligands, and the rest of the reagent stays", "sort": "conversion", "process": "A model of a step in thermal atomic layer etching. Materials and reagents are varied systematically, so this pair needn't be a known or workable etch.", "surface": "bare rutile SnO₂(110). The reacting atom is one of the top Sn atoms, chosen for its low coordination. It starts with 5 O as neighbours.", "notation": "Each energy is that of its equation's right side less the left, so it's negative where energy is released. What isn't in square brackets is a gas.", "series": [{"series": "On oxides, ZrCl₄ converts the oxide: a metal atom leaves with Cl ligands, and the rest of the reagent stays", "what_changes": "the surface", "here": "bare rutile SnO₂(110)"}, {"series": "On the (110) face of a rutile dioxide, ZrCl₄ converts the oxide: a metal atom leaves with Cl ligands, and the rest of the reagent stays", "what_changes": "the compound", "here": "SnO₂"}, {"series": "On bare rutile SnO₂(110), a reagent converts the oxide: one Sn atom leaves with Cl ligands, and the rest of the reagent stays", "what_changes": "the reagent", "here": "ZrCl₄"}, {"series": "On bare rutile SnO₂(110), MCl₄ converts the oxide: one Sn atom leaves with Cl ligands, and the rest of the reagent stays", "what_changes": "the central atom M", "here": "Zr"}], "method": {"slab": "The slab was cut from the bulk crystal, with 4 trilayers, of which the lowest 2 are held. Its back is bare and relaxed. For this record DFT relaxed all but the 72 held atoms of the slab's 144 (Sn₄₈O₉₆), in a periodic cell of 11.71 by 11.71 Å at 70° (1.29 nm²) that is 32.5 Å high.", "dft": "Plane-wave PAW DFT in our DFT code, with a cutoff of 570 eV (around which the plane waves fade out), the Γ point alone, Gaussian smearing of 0.02 eV and a dipole correction. Each gas is one molecule in a box, at the same cutoff. Structures were converged on r²SCAN+rVV10's own forces, to 0.03 eV/Å unless a doubt says otherwise, by our optimiser, in which a learned potential only chooses the next point. Each energy is then a single point with a search for lower electronic states, magnetic ones included. The values in HSE06-D3(BJ), rev-vdW-DF2, RPBE and ωB97M-V are such single points on r²SCAN+rVV10's structures, and not those methods' own minima or saddles. RPBE has no dispersion term, so can put a state that dispersion binds, as it does a large adsorbed molecule, far too high.", "search": "Each changed surface was searched with the potential PET-MAD-S 1.6, learned from r²SCAN without spin, with D3(BJ) added, in 432 relaxations from random starts, short hot dynamics, ligands placed anew and hops of anions. Only forms in which every ligand is whole and bonded to some metal atom or the new centre, and no other metal atom has moved by over 1.6 Å, were counted. Those counts include a deeper search, from new starts and with more moves of anions, for the surface with 1 Zr in place of its Sn atom. Molecules' shapes and spins were searched with the learned potential OrbMol-v2. DFT relaxed the lowest one or few of each, and its own lowest is given. A lower form may exist."}, "known_errors": ["This sort of step hasn't been checked against measurements on surfaces.", "A search with twice the effort and another seed led DFT to a form of one of the changed surfaces over 0.1 eV lower in 11 of 46 repeated cases (by up to 1.33 eV). Those repeats were made without any deeper search. On halides, slabs with 1.5 to 2.1 times the atoms changed 12 cases' energies by 0.076 eV on average (2.1% of their mean size), and by at most 0.22. VASP, on the same structures and where it found the same total moments, changed 26 cases' energies by 0.035 eV on average (1.3% of their mean size), and by at most 0.18. A finer k-mesh changed 24 cases' energies by 0.007 eV on average (0.2% of their mean size), and by at most 0.08.", "With two or more ligands on the atom, one search alone can miss a far lower form. ", "Molecules and crystals passed our check of the changes between like cases, against measured or tabulated enthalpies, which include the vibrations that these energies lack. r²SCAN+rVV10's mean errors, with their shares of the enthalpies' mean size, were 0.17 eV (5%) for 19 sublimations of halides, 0.10 eV (9%) for 13 gaseous dimers and adducts, 0.31 eV (33%) for 9 gas reactions that each exchange two to four F for Cl (half of it from InF₃ alone) and 0.33 eV (35%) for 4 reactions that form gaseous acetylacetonates. In the first two groups its values mostly lie above the enthalpies. On r²SCAN+rVV10's structures the four shares were 4, 8, 50 and 52% in HSE06-D3(BJ); 11, 10, 39 and 46% in rev-vdW-DF2; 43, 42, 41 and 53% in RPBE; 4, 5, 35 and 24% in ωB97M-V.", "Energies are electronic ones, extrapolated to no smearing, with no zero-point, thermal or entropy terms and no spin–orbit coupling. They hold for this slab and coverage, and the slab's size wasn't varied for this case.", "These are differences between minima. No barrier was calculated, nor any decomposition of the ligands, and each gas is the one written molecule, though some would condense or form larger ones.", "A conversion counts from the free reagent and the bare surface, so it includes the binding of all that stays. The merely adsorbed reagent may lie far lower, so a negative value doesn't show that the oxide is etched."], "doubts": ["Binding on this face changes with the number of layers. On the bare slab, split water is bound about 0.1 eV (6%) more weakly than with five or six."], "values": [{"quantity": "energy of the conversion", "definition": "[the starting surface] + ZrCl₄ → [the surface with 1 Zr in place of its Sn atom] + SnCl₄", "eV": {"r²SCAN+rVV10": -0.88, "HSE06-D3(BJ)": -1.08, "rev-vdW-DF2": -0.97, "RPBE": -0.82, "ωB97M-V": -1.17}, "agreement": "The 4 methods with dispersion agree on the sign, and span 0.29 eV, or 33% of r²SCAN+rVV10's value. RPBE, without dispersion, has the same sign as r²SCAN+rVV10."}], "states": {"about": "All of these are r²SCAN+rVV10's, unless a key names another method. An atom's number is its place in the cell, and a bonded neighbour is any atom within about 1.3 times the sum of the covalent radii. A slab's gap and edges are those of the whole thin slab at its k-points, surface states and underside included, so they aren't the material's own. Where a molecule has no bound empty level, its LUMO is a state of its box. The dipole is the whole cell's, and is positive where its positive end is on top. Numbers differ from state to state. Positions are those of the reacting atom, its ligands and their bonded neighbours, or of the atoms around a vacancy, with the vacuum along +z.", "each": [{"state": "the starting surface", "formula": "Sn₄₈O₉₆", "bonded_neighbours_Å": {"Sn116": "O104 1.98, O127 2.05, O128 2.05, O134 2.05, O133 2.05"}, "bonds_that_tie_it_to_the_surface_Å": {"Sn116": [1.98, 2.05, 2.05, 2.05, 2.05]}, "bader_charges_e": {"Sn116": 2.53}, "gap_eV": {"r²SCAN+rVV10": 1.44, "HSE06-D3(BJ)": 2.43}, "band_edges_from_the_vacuum_eV": {"r²SCAN+rVV10": {"highest_filled": -7.84, "lowest_empty": -6.4}, "HSE06-D3(BJ)": {"highest_filled": -8.65, "lowest_empty": -6.22}}, "dipole_e_Å": -0.02, "positions_Å": "O104 12.41 4.58 15.33; Sn116 12.40 4.58 17.31; O127 10.38 4.69 17.60; O128 13.00 6.52 17.60; O133 11.81 2.64 17.60; O134 14.43 4.48 17.60"}, {"state": "ZrCl₄", "formula": "ZrCl₄", "bonded_neighbours_Å": {"Zr1": "Cl5 2.32, Cl2 2.32, Cl4 2.32, Cl3 2.32"}, "bader_charges_e": {"Zr1": 2.35, "Cl5": -0.59}}, {"state": "the surface with 1 Zr in place of its Sn atom", "formula": "Sn₄₇ZrO₉₆", "other_starts_relaxed_by_dft_lie_higher_by_eV": [0.0, 0.02], "bonded_neighbours_Å": {"Zr144": "O104 2.03, O126 2.05, O127 2.05, O132 2.22, O133 2.22, O142 2.39"}, "bonds_that_tie_it_to_the_surface_Å": {"Zr144": [2.03, 2.05, 2.05, 2.22, 2.22, 2.39]}, "bader_charges_e": {"Zr144": 2.68}, "gap_eV": {"r²SCAN+rVV10": 1.48, "HSE06-D3(BJ)": 2.49}, "band_edges_from_the_vacuum_eV": {"r²SCAN+rVV10": {"highest_filled": -7.66, "lowest_empty": -6.18}, "HSE06-D3(BJ)": {"highest_filled": -8.47, "lowest_empty": -5.98}}, "dipole_e_Å": 0.09, "positions_Å": "O104 12.36 4.65 15.43; O126 10.17 4.56 17.32; O127 13.19 6.68 17.32; O132 11.79 2.72 17.72; O133 14.36 4.52 17.72; O142 10.98 6.62 18.55; Zr144 12.19 4.88 17.44"}, {"state": "SnCl₄", "formula": "SnCl₄", "bonded_neighbours_Å": {"Sn1": "Cl5 2.30, Cl4 2.30, Cl2 2.30, Cl3 2.30"}, "bader_charges_e": {"Sn1": 2.08, "Cl2": -0.52, "Cl3": -0.52, "Cl4": -0.52, "Cl5": -0.52}, "homo_lumo_gap_eV": {"r²SCAN+rVV10": 4.75, "HSE06-D3(BJ)": 5.72}, "positions_Å": "Sn1 7.69 7.36 7.66; Cl2 6.17 6.39 6.24; Cl3 7.32 9.62 7.75; Cl4 7.46 6.47 9.76; Cl5 9.82 6.96 6.89"}]}, "run_times": ["r²SCAN+rVV10 relaxation in our DFT code, with the learned potential PET-MAD choosing the steps, 4 runs (144 atoms): 48 to 221 s each on 16 vCPUs (AMD EPYC, Intel Xeon).", "r²SCAN+rVV10 single point in our DFT code, with a search for lower electronic states, 4 runs (144 atoms): 75 to 300 s each on 16 vCPUs (AMD EPYC, Intel Xeon).", "search for low forms with the learned potential PET-MAD and D3(BJ), 4 runs (144 to 147 atoms): 1,847 to 6,753 s each on 16 vCPUs (AMD EPYC, Intel Xeon).", "search for low forms with the learned potential PET-MAD and D3(BJ) (144 atoms): 1,638 s on 32 vCPUs (Intel Xeon).", "rev-vdW-DF2 single point in our DFT code, with a search for lower electronic states, 2 runs (144 atoms): 55 to 97 s each on 16 vCPUs (AMD EPYC, Intel Xeon).", "RPBE single point in our DFT code, with a search for lower electronic states, 2 runs (144 atoms): 53 to 56 s each on 16 vCPUs (AMD EPYC).", "HSE06-D3(BJ) single point in our DFT code, with a search for lower electronic states (144 atoms): 14 s on one H200.", "ωB97M-V single point in our DFT code, with a search for lower electronic states (144 atoms): 31 s on one H200.", "search for a molecule's low forms with the learned potential OrbMol-v2, 2 runs (5 atoms): 11 to 13 s each on 8 vCPUs (AMD EPYC, Intel Xeon).", "r²SCAN+rVV10 relaxation of a molecule in our DFT code, with the learned potential OrbMol-v2 choosing the steps, 2 runs (5 atoms): 17 to 20 s each on 16 vCPUs (AMD EPYC).", "r²SCAN+rVV10 single point of a molecule in our DFT code, with a search for lower electronic states, 2 runs (5 atoms): 30 to 36 s each on 8 vCPUs (AMD EPYC).", "rev-vdW-DF2 single point of a molecule in our DFT code, with a search for lower electronic states, 2 runs (5 atoms): 20 s each on 8 vCPUs (AMD EPYC).", "RPBE single point of a molecule in our DFT code, with a search for lower electronic states, 2 runs (5 atoms): 10 to 12 s each on 8 vCPUs (AMD EPYC).", "HSE06-D3(BJ) single point of a molecule in our DFT code, with a search for lower electronic states, 2 runs (5 atoms): 11 to 12 s each on one H200.", "ωB97M-V single point of a molecule in our DFT code, with a search for lower electronic states (5 atoms): 21 s on one H100.", "HSE06-D3(BJ) single point in our DFT code, with a search for lower electronic states (144 atoms): 18 s on one H100.", "ωB97M-V single point in our DFT code, with a search for lower electronic states (144 atoms): 42 s on one H100.", "ωB97M-V single point of a molecule in our DFT code, with a search for lower electronic states (5 atoms): 11 s on one H200."]}